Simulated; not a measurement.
{"formula": "SnGeSiO6", "space_group": "P312", "property": "elastic stiffness", "method": {"name": "r²SCAN, from the stresses under strains of about 1% with the atoms relaxed, at 0 K", "program": "dft", "known_error": "In our tests of r²SCAN on semiconductors and insulators without moments, the bulk modulus was typically 6% from the measured one (167 crystals), and the shear modulus 4%, mostly too high (57)."}, "notes": ["The constants are the independent ones, in Voigt's notation, with x along a and y in the plane of a and b.", "The first three moduli are a polycrystal's, as Hill's means of Reuss's and Voigt's bounds, and they give the sound speeds and the Debye temperature. The hydrostatic bulk modulus is a single crystal's, in the limit of zero pressure. The minimum conductivity is Cahill's estimate of what vibrations alone would carry in the same solid fully disordered, at high temperature, and isn't the crystal's.", "An elastically stable crystal can still have unstable vibrations.", "The values leave out spin–orbit coupling.", "The remaining notes are on the crystal's structure and ground state.", "The gap in r²SCAN is typically 20 to 30% too narrow, by our tests."], "values": {"bulk_modulus_GPa": 248, "shear_modulus_GPa": 144, "young_modulus_GPa": 362, "poisson_ratio": 0.26, "elastically_stable": true, "elastic_constants_GPa": {"C11": 474, "C12": 172, "C13": 147, "C33": 369, "C44": 148, "C15": -23.9}, "density_g_per_cm3": 6.06, "hydrostatic_bulk_modulus_GPa": 245, "bulk_modulus_bounds_GPa": [245, 250], "shear_modulus_bounds_GPa": [142, 146], "universal_anisotropy_index": 0.15, "bulk_over_shear_modulus": 1.72, "young_moduli_along_x_y_z_GPa": [378, 378, 302], "linear_compressibilities_along_x_y_z_per_TPa": [1.14, 1.14, 1.8], "longitudinal_sound_speed_km_per_s": 8.52, "transverse_sound_speed_km_per_s": 4.88, "mean_sound_speed_km_per_s": 5.42, "debye_temperature_K": 759, "minimum_lattice_thermal_conductivity_W_per_m_K": 2.3}, "structure": {"cell": {"a": 4.762, "c": 4.398}, "sites": [["Sn", "1a", 0, 0, 0], ["Ge", "1d", "1/3", "2/3", 0.5], ["Si", "1f", "2/3", "1/3", 0.5], ["O", "6l", 0.3647, 0.0139, 0.7259]], "relaxed_in": "r²SCAN", "starting_structure": "a calculated one from the Alexandria database"}, "ground_state": {"method": "r²SCAN", "program": "dft", "energy_above_hull_meV_per_atom": 63, "magnetic_order": "none"}, "run_times": {"this_property": ["r²SCAN relaxation in a fixed cell for the elastic constants, 4 runs (9 atoms, 252 k-points): from 10 s (4 steps) to 15 s (5 steps) on 16 vCPUs (Intel Xeon), summing to 52 s."]}}